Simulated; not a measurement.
{"formula": "Ba3SrPt2O9", "space_group": "P-3m1", "property": "band gap", "method": {"name": "HSE06, without phonons or spin–orbit coupling", "program": "The DFT code, with its own PAW data", "known_error": "In our one test on a magnet of a 4d or 5d metal HSE06's gap was about 2 eV wider than the measured one, and in 44 magnetic insulators of 3d metals it missed by 0.7 eV on average."}, "notes": ["HSE06 with spin–orbit coupling isn't set up here for magnets.", "Spin–orbit coupling, which is left out, may change this gap.", "The remaining notes are on the crystal's structure and ground state.", "Without a U, r²SCAN can turn an insulating oxide or halide with moments into a metal.", "r²SCAN can give a metal moments that are too large, or that the real one lacks, and can choose the wrong order."], "caution": "Some of these results are doubtful; see the notes after them.", "values": {"band_gap_eV": 0.53, "gap_type": null, "least_direct_gap_eV": null, "band_gap_with_spin_orbit_eV": null, "sizes_of_the_largest_moments_within_atomic_spheres_μB": {"Pt": 0.43, "O": 0.16}}, "structure": {"cell": {"a": 5.906, "c": 7.372}, "sites": [["Ba", "1a", 0, 0, 0], ["Ba", "2d", "1/3", "2/3", 0.3194], ["Sr", "1b", 0, 0, 0.5], ["Pt", "2d", "1/3", "2/3", 0.845], ["O", "3e", 0.5, 0, 0], ["O", "6i", 0.1809, 0.8191, 0.6933]], "relaxed_in": "r²SCAN", "starting_structure": "a calculated one from the Alexandria database"}, "ground_state": {"method": "r²SCAN", "program": "dft", "energy_above_hull_meV_per_atom": 36, "band_gap_eV": 0.0, "band_gap_with_spin_orbit_eV": 0.0, "magnetic_order": "ferromagnetic"}, "notes_on_the_results": {"notes": ["By itself the majority spin has a gap of 3.01 eV, and the minority spin one of 0.53.", "The band edges were sought over the whole zone, but the least direct gap wasn't.", "HSE06's state is the lowest that the DFT code found in a search among other orbitals, spin states and valences, in the ground state's cell and magnetic order.", "It lies 11 meV per atom below the state that HSE06 reaches without a search, which has no gap.", "Its electrons have less symmetry than the structure, which wasn't relaxed in that state.", "A distortion would probably widen the gap.", "The search can miss a lower state, and doesn't try orders of the charges or orbitals that need a larger cell.", "The gap is from a k-mesh of 100 points, and changes by under 1% on one of 294.", "HSE06 can hold up moments and open a false gap in a compound of a 4d or 5d metal that is really a metal, as many ruthenates and molybdates are.", "The structure was relaxed as a metal's, since r²SCAN leaves it no gap.", "The remaining notes are on the crystal's structure and ground state.", "The Pt ions lie on a symmetry axis and, by a rough count from the net moment, may have their d level partly filled. Uniform strains that split it led to no clearly lower state, but no run started from a Jahn–Teller distortion that alternates from ion to ion. So r²SCAN could have missed a gap that needs such a distortion, or an order of the orbitals or charges.", "The ground state's Fermi level lies about 0.3 eV below a gap of about 1.4 eV, with 2 holes between them for every 15 atoms.", "The moments vanish in a run with spin–orbit coupling, so the magnetic order that is given may exist only without it."]}, "run_times": {"this_property": ["HSE06 single point (15 atoms, 100 k-points, spin-polarised): 5.3 min on 16 vCPUs (Intel Xeon).", "HSE06 search for a lower state of the electrons (15 atoms, 100 k-points, spin-polarised): 33 min on 16 vCPUs (Intel Xeon).", "HSE06 single point with a search for the band edges (15 atoms, 100 k-points, spin-polarised): 4.2 min on 16 vCPUs (Intel Xeon).", "HSE06 single point with a search for the band edges, on a denser k-mesh (15 atoms, 294 k-points, spin-polarised): 12 min on 16 vCPUs (Intel Xeon).", "Together these used 14 vCPU-hours."]}}